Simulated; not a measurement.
{"formula": "TiVMoZn", "space_group": "P4mm", "property": "electric field gradients and quadrupole couplings", "method": {"name": "r²SCAN", "program": "dft", "known_error": "In our tests on 74 crystals, none a known magnet or with a U, 83 quadrupole couplings lay typically 10% from the measured ones, but small ones can be far off, and in four salts with nearly degenerate d orbitals Fe's Mössbauer splittings were mostly 1.6 to 3 times too large."}, "notes": ["The gradients are for atoms at rest. Vzz is the tensor's principal value of largest size. A coupling is the size of eQVzz/h, for the isotope's tabulated quadrupole moment Q (Stone, IAEA, INDC(NDS)-0833, 2021).", "The gradients are those of the magnetic state, whose order, uneven filling of the orbitals or slight distortion can give a site a gradient or an asymmetry that the structure's symmetry forbids. Where it makes a site's atoms differ, the largest is given. An NQR line leaves out the hyperfine field of that order, which would split it.", "The remaining notes are on the crystal's structure and ground state.", "r²SCAN can give a metal moments that are too large, or that the real one lacks, and can choose the wrong order."], "caution": "Some of these results are doubtful; see the notes after them.", "structure": {"cell": {"a": 3.163, "c": 5.931}, "sites": [["Ti", "1a", 0, 0, 0], ["V", "1a", 0, 0, 0.4836], ["Mo", "1b", 0.5, 0.5, 0.2556], ["Zn", "1b", 0.5, 0.5, 0.7363]], "relaxed_in": "r²SCAN", "starting_structure": "a calculated one from the Alexandria database"}, "values": {"sites": {"Ti": {"Vzz_1e21_V_per_m2": 0.76, "asymmetry": 0.0, "isotope": "49Ti", "quadrupole_coupling_size_MHz": 4.57, "highest_NQR_line_MHz": 0.979}, "V": {"Vzz_1e21_V_per_m2": 0.17, "asymmetry": 0.0, "Vzz_axis": "along c (towards a neighbouring Ti)", "isotope": "51V", "quadrupole_coupling_size_MHz": 0.208, "highest_NQR_line_MHz": 0.045}, "Mo": {"Vzz_1e21_V_per_m2": 5.59, "asymmetry": 0.0, "isotope": "95Mo", "quadrupole_coupling_size_MHz": 2.97, "highest_NQR_line_MHz": 0.892}, "Zn": {"Vzz_1e21_V_per_m2": -3.38, "asymmetry": 0.0, "isotope": "67Zn", "quadrupole_coupling_size_MHz": 9.97, "highest_NQR_line_MHz": 2.99}}}, "ground_state": {"method": "r²SCAN", "program": "dft", "energy_above_hull_meV_per_atom": 55, "magnetic_order": "antiferromagnetic"}, "notes_on_the_results": {"notes": ["At V, a coarser mesh of k-points changes the gradient by 16%.", "By Löwdin's projections, V's d orbitals hold 4.00 electrons, and dxy + dx²−y² − (dxz + dyz)/2 − dz² is 0.00, with z along the axis of Vzz. These counts move charge from anions to cations, so they compare only between sites with like neighbours, and to about 0.03 electron. A positive imbalance makes Vzz more positive, but uneven p orbitals, which aren't counted, often outweigh it.", "At Ti, Mo and Zn, a coarser mesh of k-points may change the gradient by up to a quarter, or by 0.04 × 10²¹ V/m² where it is small."]}, "run_times": {"this_property": ["r²SCAN single point with electric field gradients, 2 runs (8 atoms, spin-polarised): 38 s (1,600 k-points) and 70 s (3,888 k-points) on 16 vCPUs (AMD EPYC).", "r²SCAN single point (8 atoms, 1,944 k-points, spin-polarised): 46 s on 16 vCPUs (AMD EPYC).", "Together these used 41 vCPU-minutes."]}}